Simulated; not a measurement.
{"formula": "AgCu2VSe4", "space_group": "P-42m", "property": "elastic stiffness", "method": {"name": "r²SCAN, from the stresses under strains of about 1% with the atoms relaxed, at 0 K", "program": "dft", "known_error": "In our tests of r²SCAN on semiconductors and insulators without moments, the bulk modulus was typically 6% from the measured one (167 crystals), and the shear modulus 4%, mostly too high (57)."}, "notes": ["The constants are the independent ones, in Voigt's notation, with x along a and y in the plane of a and b.", "The first three moduli are a polycrystal's, as Hill's means of Reuss's and Voigt's bounds, and they give the sound speeds and the Debye temperature. The hydrostatic bulk modulus is a single crystal's, in the limit of zero pressure. The minimum conductivity is Cahill's estimate of what vibrations alone would carry in the same solid fully disordered, at high temperature, and isn't the crystal's.", "An elastically stable crystal can still have unstable vibrations.", "The remaining notes are on the crystal's structure and ground state.", "r²SCAN puts Cu's and Ag's filled d levels too high, so such a compound's gap is typically 0.6 to 1.1 eV too narrow, and can close."], "structure": {"cell": {"a": 5.614, "c": 6.082}, "sites": [["Ag", "1a", 0, 0, 0], ["Cu", "2f", 0.5, 0, 0.5], ["V", "1c", 0, 0, 0.5], ["Se", "4n", 0.2466, 0.2466, 0.2834]], "relaxed_in": "r²SCAN", "starting_structure": "a calculated one, made by putting other elements into a structure from the Materials Project or the Crystallography Open Database and relaxing it with the learned potential PET-OMat"}, "values": {"bulk_modulus_GPa": 32.6, "shear_modulus_GPa": 16.4, "young_modulus_GPa": 42.0, "poisson_ratio": 0.28, "elastically_stable": true, "elastic_constants_GPa": {"C11": 69.3, "C12": 17.9, "C13": 16.0, "C33": 56.4, "C44": 10.4, "C66": 18.4}, "density_g_per_cm3": 5.21, "hydrostatic_bulk_modulus_GPa": 32.4, "bulk_modulus_bounds_GPa": [32.4, 32.8], "shear_modulus_bounds_GPa": [15.2, 17.5], "universal_anisotropy_index": 0.77, "bulk_over_shear_modulus": 1.99, "young_moduli_along_x_y_z_GPa": [62.0, 62.0, 50.5], "linear_compressibilities_along_x_y_z_per_TPa": [9.17, 9.17, 12.5], "longitudinal_sound_speed_km_per_s": 3.23, "transverse_sound_speed_km_per_s": 1.77, "mean_sound_speed_km_per_s": 1.97, "debye_temperature_K": 204, "minimum_lattice_thermal_conductivity_W_per_m_K": 0.45}, "ground_state": {"method": "r²SCAN", "program": "dft", "energy_above_hull_meV_per_atom": 0, "magnetic_order": "none"}, "run_times": {"this_property": ["r²SCAN relaxation in a fixed cell for the elastic constants, 4 runs (8 atoms, 256 k-points, 5 steps): 22 to 38 s each on 16 vCPUs (AMD EPYC), summing to 2.0 min.", "r²SCAN relaxation in a fixed cell for the elastic constants (8 atoms, 256 k-points, 1 step): 22 s on 4 vCPUs (AMD EPYC).", "Together these used 34 vCPU-minutes."]}}